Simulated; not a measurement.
{"formula": "VPd6Au3", "space_group": "P2_1/m", "property": "Bader charges", "method": {"name": "r²SCAN, with Bader's analysis of the density", "program": "our DFT code", "known_error": "In our tests on over 100 crystals, our DFT code's and VASP's mean charges of an element differed by 0.01 e in the median, and by about 0.3 e at most, in perchlorates, where our DFT code's match a calculation with all the electrons."}, "notes": ["Sites are numbered by element in the order of the structure's list, and are given only where an element's atoms differ by 0.05 e or more.", "A Bader charge is not an oxidation state: in a salt it's usually smaller, and in an alloy it also counts how the atoms share the space.", "Our own script averages the atoms' charges, and gives any maximum of the density on a bond between two like atoms of a non-metal or metalloid to those atoms.", "Electrons between the atoms, as in an electride, count as an atom's unless the density has a maximum there.", "The values leave out spin–orbit coupling.", "The remaining notes are on the crystal's structure and ground state.", "r²SCAN can give a metal moments that are too large, or that the real one lacks, and can choose the wrong order."], "caution": "The crystal's structure or ground state is in some doubt; see the notes after the results.", "values": {"mean_charges_e": {"V": 1.27, "Pd": -0.15, "Au": -0.12}, "charges_of_unlike_sites_e": {"Pd1": -0.31, "Pd2": -0.08, "Pd3": 0.05, "Pd4": -0.3, "Pd5": -0.17, "Pd6": -0.09}, "mean_basin_volumes_Å3": {"V": 10.0, "Pd": 15.6, "Au": 17.4}}, "structure": {"cell": {"a": 8.752, "b": 4.004, "c": 8.875, "beta": 91.25}, "sites": [["V", "2e", 0.0549, 0.25, 0.3901], ["Pd", "2e", 0.134, 0.25, 0.6841], ["Pd", "2e", 0.3378, 0.25, 0.3045], ["Pd", "2e", 0.5533, 0.25, 0.8992], ["Pd", "2e", 0.772, 0.25, 0.5036], ["Pd", "2e", 0.8532, 0.25, 0.7965], ["Pd", "2e", 0.9517, 0.25, 0.1078], ["Au", "2e", 0.2469, 0.25, 0.999], ["Au", "2e", 0.4502, 0.25, 0.5992], ["Au", "2e", 0.6511, 0.25, 0.2041]], "relaxed_in": "r²SCAN", "starting_structure": "a calculated one from the Alexandria database"}, "ground_state": {"method": "r²SCAN", "program": "our DFT code", "energy_above_hull_meV_per_atom": 13, "magnetic_order": "ferromagnetic", "kind_of_order_is_decided_in_this_method": false}, "notes_on_the_results": {"notes": ["The remaining notes are on the crystal's structure and ground state.", "The magnetic order is undecided, since an order that lay near or below parallel spins in rougher runs has no final run on this structure."]}, "run_times": {"this_property": ["Our DFT code, r²SCAN single point with Bader charges (40 atoms, 150 k-points, spin-polarised): 13 min on 16 vCPUs (Intel Xeon)."]}}